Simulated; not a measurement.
{"formula": "Cu2C5NH4SBr", "space_group": "Pc", "property": "relaxed structure and formation energy", "method": {"name": "r²SCAN", "program": "dft", "known_error": "On compounds other than oxides and halides in our tests, it missed measured formation enthalpies by 0.06 eV per atom and volumes by 1.6% on average. Its competing phases and elements may have used any of our builds. Put on one zero, their energies agreed within 0.13 meV per atom in nine of ten, but about one magnetic run in fifty ended in another state."}, "notes": ["The hull is built from a list of measured and predicted phases of these elements, in the same method. Most of those were relaxed by a learned potential and then loosely by DFT, which in a few left the potential's cell as it was.", "In our tests the cohesive energies of 22 transition metals missed by 0.4 eV per atom on average, and a compound carries its elements' errors in proportion.", "The formation energy leaves out zero-point energy, which matters with so much hydrogen.", "An organic compound can lie far above the hull and still keep, since its bonds change only over high barriers.", "A label such as H1 counts that element's sites, in the structure's order.", "Our list of phases has no other structure of this formula, so none was compared.", "r²SCAN binds monovalent Cu in halides too weakly against divalent Cu and the metal, by 0.3 to 0.5 eV for each Cu atom in our tests against measurement. So it makes the real CuCl, CuBr and CuI unstable, and halides with less Cu too stable.", "r²SCAN puts Cu's and Ag's filled d levels too high, so such a compound's gap is typically 0.6 to 1.1 eV too narrow, and can close."], "values": {"formation_energy_eV_per_atom": -0.062, "energy_above_hull_meV_per_atom": 233, "cohesive_energy_eV_per_atom": 4.65, "band_gap_eV": 1.64, "gap_is_direct": false, "least_direct_gap_eV": 2.05, "density_g_per_cm3": 2.9, "volume_Å3_per_atom": 12.97, "magnetic_order": "none", "dimensions_of_bonding": 3, "is_polar": true, "nearest_neighbours_Å": {"H–C": 1.08, "N–C": 1.34, "C–C": 1.38, "C–S": 1.77, "N–Cu": 1.98, "Cu–S": 2.19, "Cu–Br": 2.39}, "neighbours": {"N": "2 C at 1.34 and 1.35 Å (117° apart) and 1 Cu at 1.98 Å", "H1, H2, H3 and H4": "1 C at 1.08 to 1.09 Å", "Cu1": "1 N at 1.98 Å, 1 S at 2.19 Å (N–Cu–S 124°) and 2 Br at 2.53 and 2.66 Å [CuNSBr₂ tetrahedron, angles 99 to 124°]", "Cu2": "2 S at 2.19 and 2.20 Å and 1 Br at 2.39 Å [CuS₂Br trigonal plane]", "C1 and C3": "1 H at 1.08 Å and 2 C at 1.38 to 1.40 Å (C–C–C 119°)", "C2 and C4": "1 H at 1.08 to 1.09 Å, 1 N at 1.34 to 1.35 Å and 1 C at 1.38 Å (N–C–C 123°)", "C5": "2 C at 1.40 Å (118° apart) and 1 S at 1.77 Å", "S": "1 C at 1.77 Å and 3 Cu (2 at 2.19 and 1 at 2.20 Å)", "Br": "3 Cu (1 at 2.39, 1 at 2.53 and 1 at 2.66 Å)"}, "shortest_distances_of_other_pairs_Å": {"Cu–C": 2.86, "Cu–Cu": 2.96}, "lowest_mixture_of_other_formulas": [{"formula": "NH4Br", "space_group": "P4/nmm", "share_of_atoms": 0.429, "formation_energy_eV_per_atom": -0.578, "structure_is_from": "the Materials Project"}, {"formula": "C", "share_of_atoms": 0.357}, {"formula": "Cu3S2", "space_group": "P-42_1m", "share_of_atoms": 0.179, "formation_energy_eV_per_atom": -0.267, "structure_is_by_analogy": true}, {"formula": "Cu", "share_of_atoms": 0.036}], "energy_above_that_mixture_meV_per_atom": 233}, "measured": ["Measured at 298 K: a = 3.976 Å, b = 7.858 Å, c = 11.773 Å and β = 93.91° (Hao and Zhang, Crystal Growth & Design, 2008; COD 4503487). The relaxed volume is 1.1% smaller. In the measured cell, the relaxed fractional coordinates put every atom but H within 0.12 Å of its measured place, and every H within 0.19 Å. A measured place of H is often rough, above all where it was found with X-rays, which hardly see H and put it too near the atom that it is bonded to.", "Measured: volume 13.11 Å³/atom (298 K, diffraction)."], "structure": {"cell": {"a": 3.937, "b": 7.891, "c": 11.72, "beta": 94.22}, "sites": [["N", "2a", 0, 0.2384, 0], ["H", "2a", 0.173, 0.3768, 0.3935], ["H", "2a", 0.2015, 0.315, 0.8509], ["H", "2a", 0.7372, 0.4905, 0.2074], ["H", "2a", 0.7903, 0.1913, 0.1537], ["Cu", "2a", 0.0133, 0.0076, 0.4692], ["Cu", "2a", 0.4612, 0.1301, 0.6661], ["C", "2a", 0.084, 0.4689, 0.453], ["C", "2a", 0.1012, 0.3596, 0.9293], ["C", "2a", 0.8431, 0.4577, 0.1276], ["C", "2a", 0.8717, 0.2898, 0.0976], ["C", "2a", 0.9552, 0.417, 0.5552], ["S", "2a", 0.946, 0.2024, 0.5991], ["Br", "2a", 0.4595, 0.0547, 0.328]], "relaxed_in": "r²SCAN", "before_relaxation": {"source": "a measured one from the Crystallography Open Database", "space_group": "Pc", "cell": {"a": 3.976, "b": 7.858, "c": 11.773, "beta": 93.91}, "sites": [["N", "2a", 0, 0.2367, 0], ["H", "2a", 0.1817, 0.3896, 0.4115], ["H", "2a", 0.1893, 0.3284, 0.8654], ["H", "2a", 0.769, 0.4831, 0.2005], ["H", "2a", 0.7991, 0.206, 0.1468], ["Cu", "2a", 0.0127, 0.0128, 0.4655], ["Cu", "2a", 0.49, 0.1317, 0.6783], ["C", "2a", 0.099, 0.4697, 0.4607], ["C", "2a", 0.105, 0.3594, 0.9342], ["C", "2a", 0.857, 0.4554, 0.1316], ["C", "2a", 0.876, 0.2888, 0.0984], ["C", "2a", 0.968, 0.4183, 0.5621], ["S", "2a", 0.9699, 0.204, 0.6077], ["Br", "2a", 0.4735, 0.067, 0.3316]]}}, "notes_on_the_results": {"notes": ["DFT reaches this structure both by itself and after a learned potential has taken the relaxation's first steps. No distortion of lower symmetry was looked for, except any that an order of spins or orbitals brings, so the crystal may be unstable against one.", "Through its 1 N, 1 S and 2 Br, Cu1 shares corners with 6 Cu (Cu–S/Br–Cu 85 to 118°). Through its 2 S and 1 Br, Cu2 shares corners with 6 Cu (Cu–S/Br–Cu 85 to 128°). That count leaves out C.", "The formation energy is relative to N₂ molecules, H₂ molecules, fcc Cu, graphite, orthorhombic S₈ and solid Br₂.", "No moments survive from a start with parallel spins.", "The band gap is indirect, from Γ to the zone-boundary point k = (0.5, 0.5, 0). The least direct gap lies at a point near k = (0, 0.29, 0). Here k is in the reciprocal axes of the conventional cell."]}, "run_times": {"relaxation_and_ground_state": ["The learned potential PET-MAD, first guess at the structure, which DFT may not use (28 atoms): 17 s on 4 vCPUs (AMD EPYC).", "r²SCAN single point, 2 runs (28 atoms, 24 k-points, spin-polarised): 25 to 28 s each on 4 vCPUs (AMD EPYC).", "r²SCAN single point (28 atoms, 120 k-points): 20 s on 16 vCPUs (AMD EPYC).", "r²SCAN relaxation, 2 runs (28 atoms): 12 s (16 k-points, 7 steps) and 17 s (24 k-points, 8 steps) on 16 vCPUs (AMD EPYC).", "r²SCAN single point with band energies, 3 runs (28 atoms, 24 k-points): from 12 s (bands at 16 k-points) to 42 s (bands at 77 k-points) on 16 vCPUs, summing to 69 s.", "Together these used 36 vCPU-minutes."]}}